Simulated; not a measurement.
{"formula": "CsTlRe2O8", "space_group": "P-3m1", "property": "band gap", "method": {"name": "HSE06, without phonons or spin–orbit coupling, but for the values that name the coupling", "program": "dft"}, "notes": ["The change that spin–orbit coupling makes to the gap is from HSE06 made self-consistent with it."], "values": {"band_gap_eV": 4.78, "gap_type": "indirect", "valence_top_at": "H", "conduction_bottom_at": "L", "least_direct_gap_eV": 4.87, "least_direct_gap_at": "L", "band_gap_with_spin_orbit_eV": 4.7, "gap_type_with_spin_orbit": "indirect, but nearly direct", "least_direct_gap_with_spin_orbit_eV": 4.71}, "structure": {"cell": {"a": 6.165, "c": 8.836}, "sites": [["Cs", "1a", 0, 0, 0], ["Tl", "1b", 0, 0, 0.5], ["Re", "2d", "1/3", "2/3", 0.2079], ["O", "2d", "1/3", "2/3", 0.0124], ["O", "6i", 0.1803, 0.8197, 0.2723]], "relaxed_in": "r²SCAN+rVV10", "starting_structure": "a calculated one from the Alexandria database"}, "ground_state": {"method": "r²SCAN+rVV10", "program": "dft", "energy_above_hull_meV_per_atom": 71, "band_gap_eV": 4.03, "band_gap_with_spin_orbit_eV": 3.94, "magnetic_order": "none"}, "notes_on_the_results": {"on_the_method": {"known_error": "In our tests on 35 oxides of early transition metals to which it gave over 4 eV, HSE06's gap was always wider than the measured one, mostly an edge of absorption, by 1.0 eV on average."}}, "run_times": {"this_property": ["HSE06 single point with band energies, 2 runs (12 atoms, 18 k-points): 12 s (bands at 2 k-points) and 12 s (bands at 1 k-point) on 16 vCPUs (Intel Xeon).", "HSE06+SOC single point with band energies (12 atoms, 18 k-points, bands at 1 k-point): 82 s on 16 vCPUs (Intel Xeon).", "Together these used 28 vCPU-minutes."]}}